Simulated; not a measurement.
{"formula": "Bi", "space_group": "R-3m", "property": "sound speeds, the Debye temperature, and rough estimates of the thermal conductivity", "method": {"name": "Christoffel's equation for sound, starting from the crystal as relaxed in r²SCAN+rVV10", "program": "dft", "run_in": "r²SCAN+rVV10", "by_quantity": ["Debye temperature, longitudinal speed of sound, transverse speed of sound: r²SCAN+rVV10, from the elastic constants"], "in_general": "The elastic constants, from strained cells in the ground state's own method, give the speeds and the Debye temperature. Cahill's model gives the conductivity of a glass, and Slack's formula a rough one for the crystal, with no scattering calculated and the anharmonicity guessed from Poisson's ratio. In our test on 51 measured crystals, with r²SCAN's elastic constants, Slack's was typically off by a factor of 2.6, either way. The ground state's own program gives the stresses. Our own scripts fit the elastic constants to them, and apply the published formulas."}, "structure": {"cell": {"a": 4.52, "c": 12.04}, "sites": [["Bi", "6c", 0, 0, 0.2337]], "relaxed_in": "r²SCAN+rVV10", "starting_structure": "a measured one from the Crystallography Open Database"}, "values": {"longitudinal_sound_speed_of_a_polycrystal_in_km/s": 2.43, "shear_sound_speed_of_a_polycrystal_in_km/s": 1.33, "Debye_mean_of_the_sound_speeds_in_km/s": 1.41, "highest_sound_speed_in_any_direction_in_km/s": 2.99, "lowest_sound_speed_in_any_direction_in_km/s": 1.01, "acoustic_impedance_of_a_polycrystal_in_MRayl": 23.8, "Debye_temperature_from_the_elastic_constants_in_K": 128, "least_lattice_thermal_conductivity_at_300_K_by_Cahill's_model_in_W/(m_K)": 0.26, "lattice_thermal_conductivity_at_300_K_by_Slack's_formula_in_W/(m_K)": null}, "notes_on_the_results": {"notes": ["Sound, from the elastic constants by the DFT code's r²SCAN+rVV10: in a polycrystal 2.43 km/s lengthwise and 1.33 in shear, from a bulk modulus of 34.8 GPa, a shear modulus of 17.2 GPa and a density of 9.77 g/cm³. Its acoustic impedance is 23.8 MRayl.", "The three waves' speeds in km/s are 2.87, 1.87 and 1.01 along a; 1.87, 1.30 and 1.30 along c. Over all directions they range from 1.01 to 2.99.", "Debye temperature: 128 K, from a mean speed of 1.41 km/s, which is over the single crystal's directions and weights the slowest waves most.", "Cahill's model gives 0.26 W/(m K) at 300 K for the conductivity that its lattice would have as a glass, which is roughly the least that it could have.", "In r²SCAN+rVV10 it is a metal, whose electrons carry and scatter heat, so Slack's estimate is left out."]}, "run_times": {"this_calculation": ["r²SCAN+rVV10 relaxation in a fixed cell for the elastic constants, 4 runs (2 atoms, 18×18×18 k-mesh, 4 steps): 34 to 59 s each on 16 vCPUs (AMD EPYC), summing to 3.1 min."]}}